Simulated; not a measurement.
{"formula": "Rb3KU2Te6", "space_group": "C2/m", "property": "effective masses", "method": {"name": "r²SCAN+rVV10 without spin–orbit coupling or phonons, as the bare bands' conductivity masses, averaged over each edge's carriers at 300 K", "program": "The DFT code and BoltzTraP2 26.3.1"}, "notes": ["A carrier's mass is the harmonic mean over directions.", "The distance to the next band is the least at one k-point, among the states within 0.1 eV of the edge.", "The moments are held in their order, which a real crystal may have lost at 300 K. Another order, even of nearly the same energy, can halve or double a heavy mass.", "Values are capped at 50 mₑ. A heavier mass is only rough, and the interpolation's noise can make it far too light.", "In reality an actinide's 5f bands are much changed by spin–orbit coupling and by correlation, which are left out, so the figures for any edge that is made of them are only a rough guide.", "Coordinates of k are in the reciprocal axes of the conventional cell.", "The remaining notes are on the crystal's structure and ground state.", "A partly filled 5f shell has several states in r²SCAN, and a calculation can end in one that is up to 0.1 eV per atom above the lowest, with another gap and another ranking of the magnetic orders.", "The ground state's moments on uranium are the spins alone, without the orbital moments that spin–orbit coupling brings. The real moments on uranium, and their order, may be quite different, or they may vanish.", "Spin–orbit coupling, which is left out, splits the 5f bands of uranium, and may change the band gap markedly.", "With moments on an open 5f shell, the gap in r²SCAN+rVV10 was typically one to two thirds of HSE06's in our tests, both without spin–orbit coupling, which may narrow them.", "r²SCAN+rVV10 can choose the wrong magnetic order, or give one to a crystal that really has none."], "caution": "Some of these results are doubtful; see the notes after them.", "structure": {"cell": {"a": 21.328, "b": 4.642, "c": 10.07, "beta": 106.79}, "sites": [["Rb", "2a", 0, 0, 0], ["Rb", "4i", 0.3454, 0, 0.6653], ["K", "2c", 0, 0, 0.5], ["U", "4i", 0.3319, 0, 0.1683], ["Te", "4i", 0.1727, 0, 0.6318], ["Te", "4i", 0.1791, 0, 0.0551], ["Te", "4i", 0.4746, 0, 0.2406]], "relaxed_in": "r²SCAN+rVV10", "starting_structure": "a calculated one from the Alexandria database"}, "values": {"electron_mass_mₑ": 9.0, "electron_masses_by_direction_mₑ": {"along b": 3.2, "at 16° from [101]": "over 50", "at 24° from [10−1]": "over 50"}, "electron_density_of_states_mass_mₑ": 8.9, "effective_density_of_conduction_states_at_300_K_per_cm3": 6.7e+20, "conduction_bottom_at": "zone-boundary point k = (0.5, 0.5, −0.5)", "distance_to_the_next_conduction_band_of_its_spin_eV": 0.24, "hole_mass_mₑ": 1.8, "hole_masses_by_direction_mₑ": {"along b": 0.6, "at 3° from c": 26, "at 3° from the normal to the bc plane": "over 50"}, "hole_density_of_states_mass_mₑ": 3.4, "effective_density_of_valence_states_at_300_K_per_cm3": 1.6e+20, "valence_top_at": "Γ", "distance_to_the_next_valence_band_of_its_spin_eV": 0.29}, "ground_state": {"method": "r²SCAN+rVV10", "program": "dft", "energy_above_hull_meV_per_atom": 17, "magnetic_order": "antiferromagnetic"}, "notes_on_the_results": {"notes": ["Electrons, whose edge lies at the zone-boundary point k = (0.5, 0.5, −0.5): 3.16 mₑ along b, 79 at 16° from [101] and 300 at 24° from [10−1], with a harmonic mean of 9.01. Their density-of-states mass, with all bands and valleys, is 8.90 mₑ. At the edge's own wavevector, the next band of its spin lies 0.27 eV higher. Among the states within 0.1 eV of the edge, that vertical distance falls to about 0.24 eV.", "Holes, whose edge lies at Γ: 0.60 mₑ along b, 26.3 at 3° from c and 100 at 3° from the normal to the bc plane, with a harmonic mean of 1.76. Their density-of-states mass, with all bands and valleys, is 3.39 mₑ. At the edge's own wavevector, the next band of its spin lies 0.38 eV lower. Among the states within 0.1 eV of the edge, that vertical distance falls to about 0.29 eV.", "The gap of these bands, 0.51 eV, is well under HSE06's, 1.63, so their edges may be other states than the real ones, or have other shapes."], "on_the_method": {"known_error": "We have no test on magnets or on bands as narrow as its electrons', whose masses depend strongly on the functional, and whose real carriers often hop as small polarons."}}, "run_times": {"this_property": ["r²SCAN+rVV10 single point with band energies, 6 runs (12 atoms, 96 k-points, spin-polarised): from 28 s (bands at 35 k-points) to 4.9 min (bands at 320 k-points) on 16 vCPUs, summing to 16 min.", "BoltzTraP2, band interpolation and Boltzmann transport (12 atoms, 12 bands, 417 irreducible k-points): 5 s on 4 vCPUs (Intel Xeon).", "Together these used 4.4 vCPU-hours."]}}